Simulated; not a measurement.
{"formula": "BaNiO3", "space_group": "P6_3/mmc", "property": "point defect", "of": {"defect": "O vacancy"}, "method": {"name": "r²SCAN supercell at one k-point, searched from several starting structures in PBEsol, corrected for its size, and set against HSE06's band edges", "program": "VASP 6.6.1, with our DFT code for the band edges and the permittivity, and pydefect 0.10.1 for the correction", "known_error": "Seven anion vacancies' levels were 0.6 eV from measured ones on average; formation energies were 0.5 eV off for Schottky and Frenkel pairs, nearly all in halides, and a like calculation of neutral oxygen vacancies was 0.8 eV off."}, "notes": ["Charges from +2 to −2 were calculated, in a supercell of 60 atoms whose images lie 9.6 Å apart. There, at one mean-value k-point, away from Γ, VASP relaxed nine defect structures with PBEsol, and then, with r²SCAN, the best at each charge that the defect held. A relaxation stops, often at its first step in the second functional, once it is predicted to gain under 4 meV more in the first or 8 meV in the second, and that gain is counted. One that runs out of steps may have up to 50 meV left. The size correction (after Kumagai and Oba) uses a static permittivity of 12 to 103 by axis.", "The remaining notes are on the crystal's structure and ground state.", "The gap in r²SCAN is typically 20 to 30% too narrow, by our tests."], "structure": {"cell": {"a": 5.65, "c": 4.779}, "sites": [["Ba", "2c", "1/3", "2/3", 0.25], ["Ni", "2a", 0, 0, 0], ["O", "6h", 0.8533, 0.7066, 0.25]], "relaxed_in": "r²SCAN", "starting_structure": "a calculated one from the Materials Project"}, "values": {"host_band_gap_eV": 3.25, "stable_charges": [2, 1, 0, -1], "transition_levels": [{"charges": "+2/+1", "above_valence_band_eV": 1.1, "below_conduction_band_eV": 2.15}, {"charges": "+1/0", "above_valence_band_eV": 1.79, "below_conduction_band_eV": 1.46}, {"charges": "0/-1", "above_valence_band_eV": 2.46, "below_conduction_band_eV": 0.79}], "formation_energy_with_fermi_level_at_valence_band_top_eV": {"+2": -2.31, "+1": -1.22, "0": 0.58, "-1": 3.04}, "formation_energy_with_fermi_level_in_mid_gap_eV": 0.41, "growth_for_these_energies": {"favours_the_defect": "most", "chemical_potentials_from_elements_at_0_K_eV": {"O": -1.54}, "in_equilibrium_with": ["solid BaNiO₂ from the Materials Project"]}, "opposite_growth": {"chemical_potentials_from_elements_at_0_K_eV": {"O": -1.1}, "in_equilibrium_with": ["O₂ gas at 1000 K and 1 bar"], "adds_to_formation_energy_eV": 0.44}, "unpaired_electrons": {"+2": 0, "+1": 1, "0": 0, "-1": 1}, "capture_of_a_carrier": {"charge_before": 0, "captures": "hole", "zero_phonon_line_eV": 1.8, "relaxation_energy_eV": 0.6, "mean_phonon_energy_meV": 52, "huang_rhys_factor": 11.6, "classical_barrier_to_nonradiative_capture_eV": 0.6, "emission_peak_if_radiative_eV": 1.2, "emission_width_at_300_K_eV": 0.48}}, "ground_state": {"method": "r²SCAN", "program": "our DFT code", "energy_above_hull_meV_per_atom": 0, "magnetic_order": "none"}, "notes_on_the_results": {"notes": ["Aligned by the mean electrostatic potential, HSE06's valence-band top lies 1.19 eV below r²SCAN's, and its conduction-band bottom 0.45 eV above r²SCAN's, whose gap is 1.61 eV with the supercell's settings. Unless it is said below, a deep level stays put while those edges move, so its depth changes by that edge's shift.", "At a charge of +2, its 2 nearest Ni (at first 1.87 Å away) move about 0.1 Å outwards. At a charge of +1, with one unpaired electron and 85% of the atoms' spin on two Ni and two O, its 2 nearest Ni (at first 1.87 Å away) move about 0.1 Å outwards. At a charge of 0, its 2 nearest Ni (at first 1.87 Å away) move about 0.05 Å outwards. At a charge of −1, with one unpaired electron and 75% of the atoms' spin on two Ni, its 2 nearest Ni (at first 1.87 Å away) move about 0.05 Å inwards.", "At a charge of 0 the defect can capture a hole from the valence-band top, which frees 1.80 eV. The atoms then move, by 1.7 amu^½ Å in mass-weighted distance, and give 0.60 eV to phonons, so the emission peaks at 1.20 eV. Of that relaxation, 0.30 eV is the correction for the cell's size, mostly for the ions' polarisation beyond it. The motion and its forces are only those within the cell. By the forces that set off that motion, the phonons' mean energy is 52 meV, and so the Huang–Rhys factor is 12. That makes the band 0.42 eV wide at half its height in the cold, and 0.48 eV at 300 K. The two states' parabolas cross 0.60 eV up, which is the classical barrier to capture without light. Any error in HSE06's gap passes into these energies. Stiff modes rule the phonons' mean energy, so the Huang–Rhys factor is a lower bound. In our tests in GaN, this method's emission peaks were 0.15 to 0.9 eV too low.", "O₂ is taken as no richer than at 1000 K and 1 bar, and all else is at 0 K. With the Fermi level less than 1.22 eV above the valence-band top, or less than 0.21 eV below the conduction-band bottom, its energy is below zero, so it would form until it had pushed the Fermi level back.", "The level (+2/+1) lies inside r²SCAN's own valence band, and would leave the gap if it moved with that edge to HSE06's. The host's Ni may turn high-spin beside a defect, which wasn't sought, so lower states may have been missed. In such a compound of Ni, HSE06's gap may be too wide as well as too narrow, and the levels' depths err with it. The edges' error also passes into the formation energies of charged states, and of those with a shallow or localised carrier.", "The remaining notes are on the crystal's structure and ground state.", "The crystal's relaxation began in space group P6_3mc with 10 atoms in the primitive cell, and ended within 0.03 Å of the higher symmetry of space group P6_3/mmc."]}, "run_times": {"this_property": ["Our DFT code, r²SCAN single point (10 atoms, 80 k-points): 7 s on 4 vCPUs (AMD EPYC).", "Our DFT code, HSE06 single point with band energies (10 atoms, 80 k-points, bands at 2 k-points): 26 s on 16 vCPUs (AMD EPYC).", "Our DFT code, r²SCAN single point with band energies (10 atoms, 150 k-points, bands at 4 k-points): 11 s on 4 vCPUs (AMD EPYC).", "Our DFT code, r²SCAN DFPT Γ-point phonons, permittivity and Born charges with their ground state (10 atoms, 150 k-points, further k-points of its own for the field's response): 18 s on 16 vCPUs (AMD EPYC).", "Our DFT code, r²SCAN DFPT Γ-point phonons with their ground state (10 atoms, 576 k-points): 32 s on 16 vCPUs (AMD EPYC).", "pydefect, finite-size charge corrections, 12 runs: 2 to 3 s each on 4 vCPUs (AMD EPYC), summing to 28 s.", "Its runs, timed or not, include those on the perfect crystal, and any on an element, but not those behind its hull of competing phases."]}}